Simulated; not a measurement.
{"formula": "Ag2P2O7", "space_group": "C2/c", "property": "lattice thermal conductivity", "of": {"temperature_K": 300}, "method": {"name": "the phonons' Boltzmann equation with three-phonon, four-phonon and isotope scattering but none by spins, and wave-like tunnelling between branches, on forces from r²SCAN", "program": "The DFT code, phono3py 4.13 and FourPhonon 1.3, with our own scripts for the force constants", "known_error": "In our test of r²SCAN near 300 K on 44 crystals that are bonded in three dimensions, it lay typically 13% above single crystals' measured values and 50% above polycrystals', and one in ten was off by a factor of 2. None of those was a metal or a magnet, or held hydrogen."}, "notes": ["The crystal is taken as perfectly ordered, and any mixing of its elements on one kind of site, as in a solid solution, would usually lower the conductivity, and greatly if their masses differ widely.", "The conductivity is a mean over directions, for the perfect lattice as it is at 0 K, whether or not that survives to this temperature.", "The force constants were fitted to the forces in 70 randomly displaced supercells, with Born charges found by perturbation theory with PBEsol+U, on the crystal as relaxed in that, with a U of 5 eV on Ag.", "The forces are those of the ferrimagnetic state that was calculated, at 0 K. Heat that the spins carry is left out, and so is their scattering of phonons. That scattering would lower the lattice's part, above all where the spins are disordered. In our test at 300 K, MnF₂, MnO and MnTe, and NiO and Fe₂O₃ with a U, came out at 0.7 to 1.4 times their measured conductivities, but Cr₂O₃ at 3.4 times.", "The strongest bonds set the cubic forces' share, which says little of a loosely held atom.", "The carriers' medians are weighted by the heat that each mode carries, and that of the free path needn't be the product of the other two. These medians follow whichever modes still carry the heat, so more scattering can raise them.", "Branches are counted from the lowest at each wavevector.", "The phonons' mesh has 270 wavevectors, and a listed mode's share of the heat is that of all its equivalent wavevectors together. The modes nearest Γ also stand for the longer waves that the mesh misses, so their shares, and those of the lowest frequencies, depend on the mesh. The four-phonon rates are sampled at random, so the lifetime and share of a mode that is scattered mostly that way can be far off.", "Tunnelling between branches is in the conductivity, and is left out of the shares of the heat and of the medians.", "An element's sites are numbered in the order in which the structure lists them.", "The heat capacity and the diffusivity too are the vibrations' alone.", "Wavevectors q are in the reciprocal axes of the conventional cell.", "The remaining notes are on the crystal's structure and ground state.", "r²SCAN can choose the wrong magnetic order, or give one to a crystal that really has none."], "caution": "The crystal's structure or ground state is in some doubt; see the notes after the results.", "values": {"conductivity_W_per_m_K": 2.7, "conductivity_by_axis_W_per_m_K": {"a": 3.2, "b": 2.0, "c": 2.7}, "principal_conductivities_W_per_m_K": [2.0, 2.6, 3.4], "isotopically_pure_conductivity_W_per_m_K": 2.7, "conductivity_in_100_nm_grains_W_per_m_K": 2.1, "conductivity_by_axis_within_one_100_nm_grain_W_per_m_K": {"a": 2.5, "b": 1.6, "c": 2.1}, "frequency_below_which_heat_is_carried_in_100_nm_grains_cm-1": {"50%": 56, "90%": 207}, "percent_of_heat_by_the_lowest_three_branches_in_100_nm_grains": 48, "lattice_thermal_diffusivity_mm2_per_s": 1.3, "isochoric_heat_capacity_MJ_per_m3_K": 2.1, "heat_carriers": {"median_free_path_nm": 18, "median_speed_km_per_s": 2.2, "median_lifetime_ps": 8.5, "percent_of_heat_capacity_that_carries_half_the_heat": 1.0}, "frequency_below_which_heat_is_carried_cm-1": {"50%": 43, "90%": 171}, "percent_of_heat_by_frequency_cm-1": {"0 to 50": 56, "50 to 100": 26, "100 to 150": 6, "150 to 200": 4, "200 to 250": 2, "250 to 300": 1, "over 300": 5}, "percent_of_heat_by_branch": {"1": 27, "2": 18, "3": 14, "4": 5, "5": 4, "6": 6, "7 to 66": 26}, "modes_that_carry_the_most_heat": [{"branch": 3, "at": "q = (0, 0, 1/5)", "equivalent_wavevectors": 2, "frequency_cm-1": 31, "speed_km_per_s": 4.0, "lifetime_ps": 26, "percent_of_heat": 3.5}, {"branch": 3, "at": "q = (1/3, 0, 0)", "equivalent_wavevectors": 2, "frequency_cm-1": 43, "speed_km_per_s": 5.0, "lifetime_ps": 14, "percent_of_heat": 2.9}, {"branch": 2, "at": "q = (0, 1/9, 1/5)", "equivalent_wavevectors": 4, "frequency_cm-1": 25, "speed_km_per_s": 2.9, "lifetime_ps": 24, "percent_of_heat": 2.9}, {"branch": 1, "at": "q = (0, 1/9, 1/5)", "equivalent_wavevectors": 4, "frequency_cm-1": 15, "speed_km_per_s": 2.3, "lifetime_ps": 37, "percent_of_heat": 2.7}, {"branch": 2, "at": "q = (1/3, 0, 0)", "equivalent_wavevectors": 2, "frequency_cm-1": 25, "speed_km_per_s": 3.0, "lifetime_ps": 30, "percent_of_heat": 2.4}, {"branch": 1, "at": "q = (0, 1/9, 0)", "equivalent_wavevectors": 2, "frequency_cm-1": 16, "speed_km_per_s": 2.1, "lifetime_ps": 71, "percent_of_heat": 2.4}, {"branch": 1, "at": "q = (0, 0, 1/5)", "equivalent_wavevectors": 2, "frequency_cm-1": 20, "speed_km_per_s": 3.7, "lifetime_ps": 20, "percent_of_heat": 2.3}, {"branch": 3, "at": "q = (0, 1/9, 0)", "equivalent_wavevectors": 2, "frequency_cm-1": 23, "speed_km_per_s": 3.0, "lifetime_ps": 34, "percent_of_heat": 2.3}], "heat_capacity_weighted_anharmonic_linewidth_percent_of_frequency": 2.7, "cubic_forces_at_classical_thermal_displacements_percent_of_harmonic": 14, "four_phonon_percent_of_heat_carrying_phonons_scattering": 30, "tunnelling_percent_of_conductivity": 13}, "structure": {"cell": {"a": 13.695, "b": 5.066, "c": 8.607, "beta": 97.22}, "sites": [["Ag", "4a", 0, 0, 0], ["Ag", "4c", 0.25, 0.25, 0], ["P", "8f", 0.1069, 0.3888, 0.2622], ["O", "4e", 0, 0.5317, 0.25], ["O", "8f", 0.1101, 0.2701, 0.0963], ["O", "8f", 0.1117, 0.1819, 0.3896], ["O", "8f", 0.1829, 0.3958, 0.7847]], "relaxed_in": "r²SCAN", "starting_structure": "a guess, made by putting other elements into another crystal's structure, and relaxing or resizing it with learned potentials"}, "ground_state": {"method": "r²SCAN", "program": "dft", "energy_above_hull_meV_per_atom": 0, "magnetic_order": "ferrimagnetic"}, "notes_on_the_results": {"notes": ["The direction of the lowest principal value lies along b.", "The conductivity would be 47% higher without four-phonon scattering, and unchanged in the relaxation-time approximation.", "Our own correction for the longest sound waves, which phono3py's mesh samples poorly, gives 14% of the conductivity.", "The grains' walls are taken to scatter every phonon. The conductivity in grains includes 0.36 W/(m K) of tunnelling, which was calculated again with the walls' scattering added to the modes' widths. The values by axis within one grain include tunnelling.", "Tunnelling isn't calculated again for the mean values without four-phonon scattering and with one isotope of each element, but is held at 0.35 W/(m K).", "By the fitted force constants, the lowest optical mode at Γ is 48 cm⁻¹, with 86% of its kinetic energy on Ag (52% on Ag1 and 34% on Ag2) and 13% on O; and the lowest mode of the waves that double the cell, at the zone-boundary point q = (1, 0, 0), is 40 cm⁻¹, with 74% of its kinetic energy on Ag (74% on Ag1) and 23% on O (13% on O3). Under 40 cm⁻¹ the fit can be off by tens of cm⁻¹, and can hide a weak instability. A mode can be low because its atoms are heavy, so these shares needn't show which atom is held most loosely.", "A separate calculation of its harmonic spectrum, by frozen waves, found no imaginary mode at its own wavevectors.", "The remaining notes are on the crystal's structure and ground state.", "Its opposed Ag moments are equal, as in an antiferromagnet, and it counts as ferrimagnetic only because no symmetry relates their sites.", "Without a U, the gap in r²SCAN of a compound with moments on an open d shell can be several times too narrow."]}, "run_times": {"this_property": ["Drawing of randomly displaced supercells: 2 s on 4 vCPUs (AMD EPYC).", "r²SCAN single point, 74 runs (spin-polarised): from 19 s (66 atoms, 8 k-points) to 76 s (110 atoms, 12 k-points) on 16 vCPUs (AMD EPYC), summing to 46 min.", "PBEsol+U single point, 4 runs (22 atoms, spin-polarised): from 12 s (24 k-points, light settings) to 17 s (36 k-points) on 4 vCPUs (AMD EPYC), summing to 57 s.", "PBEsol+U single point, 2 runs (22 atoms, spin-polarised): 19 s (162 k-points) and 20 s (192 k-points) on 16 vCPUs (AMD EPYC).", "PBEsol+U search for the lowest filling of the orbitals, 2 runs (22 atoms, spin-polarised, light settings): 7 s (9 k-points) and 17 s (12 k-points) on 4 vCPUs (AMD EPYC).", "PBEsol+U relaxation (22 atoms, 72 k-points, spin-polarised, 8 steps): 23 s on 16 vCPUs (AMD EPYC).", "PBEsol+U single point with band energies, 2 runs (22 atoms, 162 k-points, spin-polarised): 11 s (bands at 25 k-points) and 36 s (bands at 157 k-points) on 16 vCPUs (AMD EPYC).", "PBEsol+U DFPT permittivity and Born charges with their ground state (22 atoms, 162 k-points, further k-points of its own for the field's response, spin-polarised): 3.1 min on 16 vCPUs (AMD EPYC).", "phono3py and FourPhonon, phonon Boltzmann transport with three-phonon scattering and randomly sampled four-phonon processes, after a fit of force constants to given forces (22 atoms, 270 three-phonon q-points): 5.0 min on 16 vCPUs (AMD EPYC).", "Together these used 15 vCPU-hours."]}}